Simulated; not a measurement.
{"material": "Ce(111) on Sr-ended SrHfO₃(010) (orthorhombic perovskite structure)", "family": "metal films on oxides and halides", "design": {"metal": "Ce(111)", "substrate": "SrHfO3(010):Sr"}, "method": "The DFT code. r²SCAN+rVV10 with PAW at 450 eV, with spin where the film is Fe, Co, Ni or Cr. A film of four planes (six for Ga, Sb and Bi) is strained to share a cell with the ceramic's slab, usually of up to 140 atoms. PET-MAD picks the best of 16 placings, and DFT relaxes the ceramic's upper half and the film's two nearest planes, with the rest of the film rigid. Barriers use the bulk's HSE06 band edges. Each material's crystal, surface energy and band edges were calculated once beforehand, and aren't among a design's timed runs.", "check_against_measurements": {"summary": "The work of adhesion was compared with published wetting, mostly read at second hand (Harding 1970, Ogino 1973, Li 1992, Gladkikh 2015, and others). Nearly all is of liquid drops, whose works were divided by 0.78, the median ratio of the liquids' measured tensions to the calculated surface energies. On 46 pairs, changes were 0.73 J/m² off, against 0.84 for predicting none, but changes of substrate alone were no better than predicting none, and Fe, Co and Ni on silica came out about 1 J/m² too low. So the least change is supported only for a change of metal. A single contact angle, fitted to all pairs, does better, at 0.60. Pairs that reacted in the laboratory were left out, though some are allowed here, such as Ti on MgO. The angle was not scored, and the height and the barrier are unchecked. Three pairs that were found later, on Y₂O₃ and BaTiO₃, were missed by 0.4 to 0.6 J/m², and leave those figures nearly as they are. Only 16 of the listed crystals were compared, so the rest are unchecked, as are films of Sb, Bi and compounds.", "properties": {"work of adhesion": {"bar": "missed, with an error in a change of 0.73 J/m² where at most 0.45 was allowed, and 73% of signs right where 80% were needed", "least_change_taken_as_resolved": "0.8 J/m²"}}, "failed": {"a work of adhesion's change between two substrates": "an error in a change of 0.68 J/m², against a bar of 0.45 and 0.60 for predicting no change"}}, "no_result": "A structure did not settle.", "run_times": ["search of a film's placings with PET-MAD (136 atoms): 273 s on 16 vCPUs (AMD EPYC).", "r²SCAN+rVV10 relaxation of a slab, 13 runs (56 to 136 atoms): 1,894 to 8,418 s each on 16 vCPUs (AMD EPYC, Intel Xeon).", "r²SCAN+rVV10 relaxation of a slab, 2 runs (80 atoms): 85 to 611 s each on 16 vCPUs (AMD EPYC, Intel Xeon)."]}